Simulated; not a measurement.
{"step": "Ir(CH2CHCH2)3* → Ir(CH2CHCH2)2(CH2CCH2)* + H*", "face": "Ir(211)", "about": "Part of a network of reactions for the thermal atomic layer deposition of Ir on itself. The slab was cut from the crystal at rev-vdW-DF2's lattice (a = 3.859 Å), and is 8.5 Å thick, with its lowest 50% of atoms held. It has (111) terraces three atoms wide, between (100) steps. In rev-vdW-DF2's tests of this slab with Cl, CO and an adatom, a finer k-mesh than the energies' moved an energy of adsorption by up to 0.008 eV (0.4%), a wider cell (where the site was the same) by 0.009 eV (0.5%), and more held layers by 0.02 eV (1.2%), where the percentages are of those energies' mean size.", "method": "Plane-wave PAW DFT in our DFT code. rev-vdW-DF2 made the structures and vibrations, from starts that learned potentials proposed, and r²SCAN+rVV10, optB88-vdW and RPBE are single points on those structures. optB88-vdW is close kin to rev-vdW-DF2, so their agreement shows little, and RPBE has no dispersion, so it binds large fragments too weakly. A star marks what is adsorbed. Each fragment is alone in its cell on a clean face, where a film that grows is crowded and rough. Energies are electronic, with no zero-point energy unless they say so. The slab is Ir120, with its lowest 60 atoms held, in a cell of 1.82 nm² by 25 Å, with a dipole correction. Its k-mesh is 2×2 shifted for structures and 2×2 shifted for energies, which are extrapolated from a Gaussian smearing of 0.2 eV. Each energy had a search for lower electronic states. rev-vdW-DF2's also tested for a magnet, and the other methods have spin only where it found one. Wavenumbers are with the slab held still, so by the reduced mass the stretch of a bond to one of its atoms is too low, by up to about half where that atom is much the lighter. Reactants and products are each at their lowest found, and apart, from runs that aren't among those timed here. For a metal complex that any cycle doses, a whole silane, H2, O2, O3 and N2O, that is only among the forms in which it lands from the gas. Free molecules and solids were relaxed in rev-vdW-DF2 too, in cells and meshes of their own, and each method has one cutoff for them and the slab. Atoms count as bonded within 1.22 times the sum of their covalent radii plus 0.1 Å, and hollows of different stacking aren't told apart.", "search": "The learned potential PET-MAD began 18 scans and 40 guesses with the bonds half made, and refined the lowest, which it also tried at 24 other places. Another learned potential climbed from 32 copies of the lowest tops. DFT tried 4 of the lowest paths, and a lower one may exist. Moves between sites and conformers are taken to be faster than the step. One calculator jumped between all these structures, which is the likely cause of any warning on its trajectory's energy.", "known_errors": ["Against 15 barriers of small molecules on Ru, Rh, Ir and NiAl, derived from measurements (three are those of functionals that match molecular beams, one of them RPBE), the mean absolute error was 0.41 eV (46% of the mean size) in rev-vdW-DF2, 0.50 (55%) in r²SCAN+rVV10, 0.35 (39%) in optB88-vdW and 0.16 (18%) in RPBE. On average rev-vdW-DF2 put the 7 from the gas 0.56 eV (77%) too low, the 5 splittings on the surface 0.29 eV (31%) too low and the 3 recombinations 0.28 eV (22%) too high. In rev-vdW-DF2, 29 differences between them of over 0.2 eV (0.87 on average) were 58% off, and 86% had the right sign. So rev-vdW-DF2 missed our pass mark (0.2 eV and 25%, with differences under 50% off and 85% right in sign). RPBE met it. Trends between faces are barely tested. No measured case had a halogen, a precursor or a large ligand, or was on Mo or a silicide.", "In all 26 whole reactions that were checked against tabulated enthalpies (of metal halides, carbonyls and RuO₄), all four methods put the way from the gaseous precursor to the film too far uphill, by a mean 1.6 to 1.9 eV a molecule (47% to 57% of the mean size). Their spread doesn't show this error, and how it's shared among the steps is unknown.", "A random 162 steps were searched again on PET-MAD alone, about three times as hard and from another seed. In rev-vdW-DF2 its top was over 0.1 eV lower (about 14% of a typical barrier) in 24, and that much higher in 11. Only 10 of the lower ones were converged saddles that lead to the products, and those were at most 0.5 eV lower.", "As a test of the program alone, VASP made r²SCAN+rVV10 single points on the same structures for 1099 steps of smaller fragments without spin. Its barriers differed from our DFT code's by a mean 0.004 eV (0.6% of their mean size), and by at most 0.03."], "outcome": "The top is a saddle that was converged on DFT's forces, with a negative curvature along its mode. DFT relaxations from its two sides gave the structures before and after it. Those could stop at 0.05 eV/Å, so either may be a shelf and no true minimum.", "top_above_the_reactants_eV": {"rev-vdW-DF2": 1.22, "r²SCAN+rVV10": 1.19, "optB88-vdW": 1.36, "RPBE": 1.47, "range": "0.28 eV, 21% of their mean size (0.17 eV without RPBE)"}, "top_above_the_free_molecule_eV": {"rev-vdW-DF2": -4.3, "r²SCAN+rVV10": -5.13, "optB88-vdW": -3.97, "RPBE": -1.39, "range": "3.74 eV, 101% of their mean size (1.16 eV without RPBE)", "signs": "agree"}, "reaction_energy_eV": {"rev-vdW-DF2": -0.86, "r²SCAN+rVV10": -0.85, "optB88-vdW": -0.81, "RPBE": -0.82, "range": "0.05 eV, 6% of their mean size (0.05 eV without RPBE)", "signs": "agree"}, "rates": {"about": "By transition-state theory, at kT/h over the highest in free energy of the top and the two sides, with no tunnelling, diffusion or count of equivalent paths. Where two fragments meet, a constant is per site, and is to be multiplied by both coverages. The adsorbate's atoms vibrate harmonically on a rigid slab, with imaginary modes and those under 50 cm⁻¹ raised to that, which understates the entropy of what is loosely bound.", "°C": [200, 300, 400], "forward": {"rev-vdW-DF2_zero_point_change_to_the_top_eV": -0.2, "rev-vdW-DF2_prefactor_over_the_top_at_300_°C_per_s": "3.3e+12", "log10_rate_constant_per_s": {"rev-vdW-DF2": [1.6, 3.5, 4.9], "r²SCAN+rVV10": [1.9, 3.8, 5.1], "optB88-vdW": [0.1, 2.3, 3.9], "RPBE": [-1.1, 1.3, 3.0], "range": [3.0, 2.5, 2.1], "range_without_RPBE": [1.8, 1.5, 1.2]}}, "backward": {"rev-vdW-DF2_zero_point_change_to_the_top_eV": -0.03, "rev-vdW-DF2_prefactor_over_the_top_at_300_°C_per_s": "3.0e+12", "log10_rate_constant_per_s": {"rev-vdW-DF2": [-9.4, -5.5, -2.9], "r²SCAN+rVV10": [-8.9, -5.1, -2.5], "optB88-vdW": [-10.3, -6.3, -3.5], "RPBE": [-11.5, -7.3, -4.4], "range": [2.6, 2.2, 1.9], "range_without_RPBE": [1.4, 1.2, 1.0]}}, "from_the_gas": {"about": "Of an ideal gas that is trapped at every collision, and then either leaves or takes this step, on 15 sites a nm².", "collisions_per_site_and_s_at_10_Pa": [4500.0, 4100.0, 3800.0], "log10_chance_per_collision": {"rev-vdW-DF2": [0.0, 0.0, 0.0], "r²SCAN+rVV10": [0.0, 0.0, 0.0], "optB88-vdW": [0.0, 0.0, 0.0], "RPBE": [0.0, 0.0, 0.0], "range": [0.0, 0.0, 0.0], "range_without_RPBE": [0.0, 0.0, 0.0]}}}, "in_rev-vdW-DF2": {"apart": {"Ir(CH2CHCH2)3*": "Ir to 5 Ir; C to 1 Ir (×4); C to 2 Ir; H to 1 Ir", "Ir(CH2CHCH2)2(CH2CCH2)*": "Ir to 5 Ir; C to 1 Ir (×5); C to 2 Ir", "H*": "H to 2 Ir"}, "along_the_path": {"before": {"eV_against_the_top_on_the_structures_mesh": -0.74, "parting_C21–H22_Å": 1.1, "bonded": "Ir to 5 Ir; C to 2 Ir (×2); H to 1 Ir (×2); C to 1 Ir (×3)"}, "top": {"eV_against_the_top_on_the_structures_mesh": 0.0, "parting_C21–H22_Å": 1.54, "bonded": "Ir to 5 Ir; C to 1 Ir (×3); C to 2 Ir (×2); H to 1 Ir (×2)"}, "after": {"eV_against_the_top_on_the_structures_mesh": -0.35, "parting_C21–H22_Å": 2.65, "bonded": "Ir to 5 Ir; C to 1 Ir (×3); C to 2 Ir (×2); H to 1 Ir; H to 2 Ir"}}, "at_the_top": {"bonds_to_the_slab_Å": {"Ir1–Ir(s)": [2.69, 2.73, 2.79, 2.86, 2.91], "C2–Ir(s)": [2.11], "C10–Ir(s)": [2.14, 2.33], "H12–Ir(s)": [1.81], "C15–Ir(s)": [2.12], "C18–Ir(s)": [2.16], "C21–Ir(s)": [2.02, 2.39], "H22–Ir(s)": [1.67]}, "own_bonds_Å": {"C2–H4": 1.16, "Ir1–C5": 2.3, "C2–C5": 1.48, "Ir1–C7": 2.2, "C5–C7": 1.41, "C10–H12": 1.24, "Ir1–C13": 2.21, "C10–C13": 1.49, "C13–C15": 1.51, "C18–C21": 1.43, "Ir1–C23": 2.21, "C21–C23": 1.48}, "bader_charge_e": -0.38, "bader_charges_e": {"Ir1": 0.3, "C2": -0.18, "C5": -0.05, "C7": -0.09, "C10": -0.19, "C13": -0.04, "C15": -0.12, "C18": -0.11, "C21": -0.19, "C23": -0.08}, "work_function_eV": {"clean": 5.53, "with_it": 4.58}, "d_band_centre_of_the_bonded_atoms_when_clean_eV": -2.08, "largest_move_of_a_slab_atom_Å": 0.2, "wavenumbers_cm-1": "747i 64 95 118 128 146 165 173 186 226 244 270 293 329 376 381 420 423 425 450 454 483 508 592 598 624 639 674 682 692 741 786 877 883 892 921 938 952 959 969 1003 1037 1062 1070 1085 1100 1123 1129 1143 1179 1213 1269 1270 1302 1356 1385 1386 1404 1463 1472 1702 1915 2289 2855 2905 2935 2952 2961 2981 2991 2998 3004 3008 3055 3089", "structure_Å": "Ir1 0.00 0.00 1.06; C2 -1.02 -2.89 1.79; H3 -1.77 -2.75 2.58; H4 -0.77 -4.02 1.82; C5 0.22 -2.11 1.95; H6 1.11 -2.54 1.46; C7 0.43 -1.10 2.92; H8 -0.33 -0.93 3.68; H9 1.45 -0.90 3.24; C10 2.75 0.88 1.46; H11 3.13 0.04 2.08; H12 3.61 1.73 1.72; C13 1.44 1.44 1.90; H14 1.31 1.37 2.99; C15 1.24 2.84 1.39; H16 0.22 3.23 1.52; H17 1.92 3.53 1.94; C18 -3.27 2.85 2.15; H19 -2.89 3.52 2.94; H20 -4.35 2.68 2.20; C21 -2.42 1.77 1.76; H22 -3.31 0.54 1.53; C23 -1.21 1.24 2.43; H24 -1.57 0.56 3.21; H25 -0.61 2.03 2.91; Ir(s) -0.15 1.19 -1.35; Ir(s) 0.41 -1.48 -1.35; Ir(s) 2.29 0.23 -0.52; Ir(s) -2.48 0.63 0.09; Ir(s) -1.87 -2.00 0.07; Ir(s) 4.17 2.04 0.03; Ir(s) 1.74 2.99 -0.66; Ir(s) -2.92 3.40 0.09"}}, "notes": ["Whatever has over nine atoms other than H is in a wider cell than the rest. Each energy is taken against its own cell's clean slab."], "run_times": ["a search for a fragment's poses with the learned potential PET-MAD (145 atoms): 1,991 s on 16 vCPUs (Intel Xeon).", "a search for a step's saddles with the learned potential PET-MAD (145 atoms): 1,901 s on 16 vCPUs (Intel Xeon).", "rev-vdW-DF2 search for a saddle and its ends in our DFT code, with the learned potential PET-MAD choosing the steps, 2 runs (145 atoms): 1,153 to 7,456 s each on 16 vCPUs (Intel Xeon).", "rev-vdW-DF2 relaxation of a slab in our DFT code (120 atoms): 117 s on 16 vCPUs (AMD EPYC).", "rev-vdW-DF2 single point on a slab in our DFT code, with a search for lower electronic states, 3 runs (120 to 145 atoms): 74 to 692 s each on 16 vCPUs (AMD EPYC).", "r²SCAN+rVV10 single point on a slab in our DFT code, with a search for lower electronic states, 2 runs (120 to 145 atoms): 278 to 294 s each on 16 vCPUs (AMD EPYC).", "optB88-vdW single point on a slab in our DFT code, with a search for lower electronic states, 2 runs (120 to 145 atoms): 106 to 197 s each on 16 vCPUs (AMD EPYC, Intel Xeon).", "RPBE single point on a slab in our DFT code, with a search for lower electronic states, 2 runs (120 to 145 atoms): 74 to 81 s each on 16 vCPUs (AMD EPYC).", "searches for saddles and their ends with a learned potential, and not DFT (145 atoms): 36 s on one shared H100.", "rev-vdW-DF2 force constants of an adsorbate by finite differences in our DFT code, 5 runs (145 atoms): 1,212 to 3,549 s each on 16 vCPUs (AMD EPYC, Intel Xeon)."]}